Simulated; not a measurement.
{"formula": "RbVF4·2H2O", "space_group": "C2/c", "property": "effective masses", "method": {"name": "r²SCAN+U without spin–orbit coupling or phonons, as the bare bands' conductivity masses, averaged over each edge's carriers at 300 K", "program": "The DFT code and BoltzTraP2 26.3.1"}, "notes": ["A carrier's mass is the harmonic mean over directions.", "The distance to the next band is the least at one k-point, among the states within 0.1 eV of the edge.", "A density-of-states mass is that of one band with both spins which would hold as many carriers.", "The moments are held in their order, which a real crystal may have lost at 300 K. Another order, even of nearly the same energy, can halve or double a heavy mass.", "Values are capped at 50 mₑ. A heavier mass is only rough, and the interpolation's noise can make it far too light.", "These masses can depend strongly on the U, and with the same U two codes differed by a quarter in one of our tests. Real carriers in such a crystal may hop as small polarons, which are left out.", "Coordinates of k are in the reciprocal axes of the conventional cell.", "The remaining notes are on the crystal's structure and ground state.", "In our tests on five chlorides and bromides, the gap in r²SCAN with a U was up to 1.5 eV too narrow. We have tested no fluoride, whose gap may be several eV too narrow.", "r²SCAN+U can choose the wrong magnetic order, or give one to a crystal that really has none."], "caution": "Some of these results are doubtful; see the notes after them.", "structure": {"cell": {"a": 11.961, "b": 6.289, "c": 9.123, "beta": 124.83}, "sites": [["Rb", "4e", 0, 0.2208, 0.25], ["V", "4c", 0.25, 0.25, 0], ["O", "8f", 0.1291, 0.3667, 0.7402], ["H", "8f", 0.0483, 0.2819, 0.6523], ["H", "8f", 0.177, 0.4063, 0.6846], ["F", "8f", 0.0905, 0.1613, 0.9846], ["F", "8f", 0.2388, 0.4733, 0.5787]], "relaxed_in": "r²SCAN+U (U = 1 eV on V)", "starting_structure": "a calculated one from the Materials Project"}, "values": {"electron_mass_mₑ": "over 50", "electron_masses_by_direction_mₑ": {"at 2° from a": "over 50", "along b": "over 50", "at 2° from the normal to the ab plane": "over 50"}, "electron_density_of_states_mass_mₑ": 34, "effective_density_of_conduction_states_at_300_K_per_cm3": 4.9e+21, "conduction_bottom_at": "Γ", "distance_to_the_next_conduction_band_of_its_spin_eV": 0.0, "distance_to_the_conduction_bottom_of_the_other_spin_eV": 1.25, "hole_mass_mₑ": "over 50", "hole_masses_by_direction_mₑ": {"along b": "over 50", "at 5° from the normal to the ab plane": "over 50", "at 5° from a": "over 50"}, "hole_density_of_states_mass_mₑ": 24, "effective_density_of_valence_states_at_300_K_per_cm3": 3e+21, "valence_top_at": "zone-boundary point k = (0.5, 0.5, −0.5)", "distance_to_the_next_valence_band_of_its_spin_eV": 0.0, "distance_to_the_valence_top_of_the_other_spin_eV": "over 3"}, "ground_state": {"method": "r²SCAN+U", "program": "dft", "energy_above_hull_meV_per_atom": 0, "magnetic_order": "ferromagnetic", "kind_of_order_is_decided_in_this_method": false}, "notes_on_the_results": {"notes": ["The conduction band comes within 0.02 eV of its bottom at the zone-boundary point k = (0.5, 0.5, −0.5) too.", "Electrons, whose edge lies at Γ: 660 mₑ at 2° from a, 1000 along b and 1300 at 2° from the normal to the ab plane, with a harmonic mean of 920. Their band comes within 0.02 eV of that edge at the zone-boundary point k = (0.5, 0.5, −0.5), where the gap counts as direct. Their density-of-states mass, that of one band with both spins which would hold as many carriers as all their valleys do, is 33.5 mₑ. Two bands of one spin meet at the edge, to within 5 meV. The other spin's edge lies about 1.25 eV higher.", "Holes, whose edge lies at the zone-boundary point k = (0.5, 0.5, −0.5): 120 mₑ along b, 130 at 5° from the normal to the ab plane and 280 at 5° from a, with a harmonic mean of 150. Their density-of-states mass, that of one band with both spins which would hold as many carriers as all their valleys do, is 24.2 mₑ. At the edge's own wavevector, the next band of its spin lies 0.02 eV lower. Among the states within 0.1 eV of the edge, that vertical distance falls to zero. The other spin's edge lies about 3.12 eV lower.", "The gap of these bands, 1.99 eV, is well under HSE06's, 3.73, but HSE06 can overstate the gaps of such compounds, so either may be the nearer.", "The remaining notes are on the crystal's structure and ground state.", "The magnetic order is undecided, since the lowest states are too close to rank with confidence."], "on_the_method": {"known_error": "We have no test on magnets or on bands as narrow as its electrons' and holes', whose masses depend strongly on the functional and the U, and whose real carriers often hop as small polarons."}}, "run_times": {"this_property": ["r²SCAN+U single point with band energies, 4 runs (24 atoms, 144 k-points, spin-polarised): from 26 s (bands at 60 k-points) to 47 s (bands at 320 k-points) on 16 vCPUs (AMD EPYC), summing to 2.5 min.", "BoltzTraP2, band interpolation and Boltzmann transport (24 atoms, 6 bands, 173 irreducible k-points): 4 s on 4 vCPUs (AMD EPYC).", "Together these used 40 vCPU-minutes."]}}